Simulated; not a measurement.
{"formula": "Ba2HfO4", "space_group": "I4/mmm", "property": "point defect", "of": {"defect": "Cl on O's site", "site": ["O", "4e", 0, 0, 0.1561]}, "method": {"name": "r²SCAN supercell at one k-point, searched from several starting structures in PBEsol, relaxed in VASP, given its energies by single points in our DFT code, corrected for its size, and set against HSE06's band edges", "program": "VASP 6.6.1 for the supercells' structures, with our DFT code for their energies, our DFT code for the band edges and the permittivity, and pydefect 0.10.1 for the correction", "known_error": "Twenty donors' levels were 0.15 eV from measured ones on average, but the seven deeper than 0.1 eV were 0.4 off and the worst 1.4; formation energies were 0.5 eV off for Schottky and Frenkel pairs, nearly all in halides, and a like calculation of neutral oxygen vacancies was 0.8 eV off. All those tests but the oxygen vacancies' had VASP's energies for the supercells, and not our DFT code's. The cells weren't relaxed again in our DFT code, which would usually change the energies only slightly."}, "notes": ["The remaining notes are on the crystal's structure and ground state.", "The gap in r²SCAN is typically 20 to 30% too narrow, by our tests."], "caution": "Some of these results are doubtful; see the notes after them.", "structure": {"cell": {"a": 4.166, "c": 13.482}, "sites": [["Ba", "4e", 0, 0, 0.3524], ["Hf", "2a", 0, 0, 0], ["O", "4c", 0, 0.5, 0], ["O", "4e", 0, 0, 0.1561]], "relaxed_in": "r²SCAN", "starting_structure": "a calculated one from the Materials Project"}, "values": {"host_band_gap_eV": 4.85, "stable_charges": [1, 0], "further_charges_may_be_stable": true, "transition_levels": [{"charges": "+1/0", "above_valence_band_eV": 4.84, "below_conduction_band_eV": 0.01, "kind": "shallow donor"}], "formation_energy_with_fermi_level_at_valence_band_top_eV": {"+1": -2.38, "0": 2.46}, "formation_energy_with_fermi_level_in_mid_gap_eV": 0.05, "growth_for_these_energies": {"favours_the_defect": "most", "chemical_potentials_from_elements_at_0_K_eV": {"Cl": -4.53, "O": -5.66}, "in_equilibrium_with": ["elemental Ba", "solid Ba₃Hf₂O₇ from the Materials Project", "solid Ba₄OCl₆ from the Materials Project"]}}, "ground_state": {"method": "r²SCAN", "program": "our DFT code", "energy_above_hull_meV_per_atom": 0, "magnetic_order": "none"}, "notes_on_the_results": {"notes": ["Charges from +1 to −1 were calculated, in a supercell of 63 atoms whose images lie 11.1 Å apart. There, at one mean-value k-point, away from Γ, VASP relaxed eight defect structures with PBEsol, and then, with r²SCAN, the best at each charge that the defect held. A relaxation stops, often at its first step in the second functional, once it is predicted to gain under 4 meV more in the first or 8 meV in the second, and that gain is counted. One that runs out of steps may have up to 50 meV left. The size correction (after Kumagai and Oba) uses a static permittivity of 19 to 34 by axis. Of two sites it is on the one that is lowest at a charge of +1, by 2.28 eV in PBEsol. Its other charges were started only there, and on another site its levels may differ.", "Aligned by the mean electrostatic potential, HSE06's valence-band top lies 0.73 eV below r²SCAN's, and its conduction-band bottom 0.28 eV above r²SCAN's, whose gap is 3.84 eV with the supercell's settings. These values leave out spin–orbit coupling, which hardly changes the ground state's gap. Unless it is said below, a deep level stays put while those edges move, so its depth changes by that edge's shift.", "The formation energies and levels are from single points in our DFT code with r²SCAN, at the same k-point, on the structures that VASP relaxed: the perfect cell's and the defect's at a charge of +1. The elements' energies are our DFT code's too, as the chemical potentials are. The structures, the spins, the orbitals that decide which states count and the band masses are VASP's. So are r²SCAN's own gap and band edges above.", "The level (+1/0) is shallow: no deeper state of its electron was found by a search that began in PBEsol, and a hydrogen-like model with a calculated band mass of 0.51 free-electron masses binds it by under 0.01 eV.", "At a charge of +1, it has 1 Hf at 2.59 Å, 5 Ba at 2.78 to 3.08 Å and 4 O at 3.09 to 3.12 Å, where O had 1 Hf at 2.10 Å, 5 Ba at 2.65 to 2.95 Å and 4 O at 2.96 Å.", "At a charge of −1 the extra electrons spread widely from each of the search's usual starting structures that settled in PBEsol, whose conduction band lies too low. So three distorted starting structures were relaxed again at a k-point where that band lies 0.11 eV higher. None gave a settled structure with those electrons localised in the gap. A DX centre isn't ruled out.", "Cl₂ and O₂ are taken as no richer than at 1000 K and 1 bar, and all else is at 0 K. With the Fermi level less than 2.38 eV above the valence-band top its energy is below zero, so it would form until it had pushed the Fermi level back.", "Only the nearest neighbours are listed, so longer bonds may be left out. HSE06 often makes so wide a gap too narrow, by a few tenths of an eV or, in the widest, by over 2 eV, so levels may lie further from one edge or both than is given, and one just inside the true gap may be missed. The edges' error also passes into the formation energies of charged states, and of those with a shallow or localised carrier."]}, "run_times": {"this_property": ["Our DFT code, r²SCAN single point, 3 runs: from 5 s (7 atoms, 72 k-points) to 35 s (63 atoms, 1 k-point, charged cell) on 4 vCPUs, summing to 60 s.", "Our DFT code, HSE06 single point with band energies (7 atoms, 75 k-points, bands at 6 k-points): 46 s on 16 vCPUs (AMD EPYC).", "Our DFT code, r²SCAN single point with band energies (7 atoms, 147 k-points, bands at 4 k-points): 6 s on 4 vCPUs (AMD EPYC).", "Our DFT code, r²SCAN DFPT Γ-point phonons, permittivity and Born charges with their ground state (7 atoms, 72 k-points, further k-points of its own for the field's response): 35 s on 4 vCPUs (AMD EPYC).", "pydefect, finite-size charge corrections, 8 runs: 2 to 3 s each on 4 vCPUs (AMD EPYC), summing to 17 s.", "Its runs, timed or not, include those on the perfect crystal, and any on an element, but not those behind its hull of competing phases."]}}